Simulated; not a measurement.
{"fragment": "Ta(NH)I4", "formula": "TaHNI4", "face": "ε-TaN(10-11)", "about": "Part of a network of reactions for the thermal atomic layer deposition of TaN on itself. The slab was cut from the crystal at rev-vdW-DF2's lattice (a = 5.210, c = 2.913 Å), and is 9.2 Å thick, with its lowest 58% of atoms held and N outermost. In rev-vdW-DF2 it had the lowest surface energy of 12 endings with the film's own formula, of 4 low-index faces that aren't polar, each in its smallest cell. In rev-vdW-DF2's tests of this slab with Cl, CO and an adatom, a finer k-mesh than the energies' moved an energy of adsorption by up to 0.02 eV (0.7%), a wider cell (where the site was the same) by 0.006 eV (0.3%), and more held layers by 0.03 eV (1.1%), where the percentages are of those energies' mean size. Vibrations are taken on a rigid slab, so by the reduced mass the stretch of a bond to one of its N, other than H's, can be a quarter or more too low. The film is taken to be this form of the crystal, though it may grow in another, or be amorphous.", "method": "Plane-wave PAW DFT. rev-vdW-DF2 made the structures and vibrations, from starts that learned potentials proposed, and r²SCAN+rVV10, optB88-vdW and RPBE are single points on those structures. optB88-vdW is close kin to rev-vdW-DF2, so their agreement shows little, and RPBE has no dispersion, so it binds large fragments too weakly. A star marks what is adsorbed. Each fragment is alone in its cell on a clean face, where a film that grows is crowded and rough. Energies are electronic, with no zero-point energy unless they say so. The slab is Ta48N48, with its lowest 56 atoms held, in a cell of 1.12 nm² by 27.5 Å, with a dipole correction. Its k-mesh is 2×2 shifted for structures and 3×3 shifted for energies, which are extrapolated from a Gaussian smearing of 0.2 eV. Each energy had a search for lower electronic states. rev-vdW-DF2's also tested for a magnet, and the other methods have spin only where it found one. Free molecules and solids were relaxed in rev-vdW-DF2 too, in cells and meshes of their own, and each method has one cutoff for them and the slab. Atoms count as bonded within 1.22 times the sum of their covalent radii plus 0.1 Å, and hollows of different stacking aren't told apart. Wavenumbers are with the slab held still, so by the reduced mass the stretch of a bond to one of its atoms is too low, by up to about half where that atom is much the lighter.", "search": "The learned potential PET-MAD relaxed 112 starts, which were made by docking it at random sites. It then tried 96 changes to the lowest. Another learned potential relaxed 144 more starts. DFT relaxed 2 of the proposed structures.", "known_errors": ["Against 9 binding energies of H, O and small molecules on Ru, Rh and Ir, derived from measurements, the mean absolute error was 0.33 eV (29% of the mean size) in rev-vdW-DF2, 0.49 (43%) in r²SCAN+rVV10, 0.33 (29%) in optB88-vdW and 0.29 (25%) in RPBE. In rev-vdW-DF2, all of them were too strong. RPBE's error is mostly that of NH₃ and two alkanes, which it binds too weakly or not at all. In rev-vdW-DF2, 7 differences between them of over 0.2 eV (0.61 on average) were 25% off, and 100% had the right sign. So rev-vdW-DF2 missed our pass mark (0.2 eV and 25%, with differences under 50% off and 85% right in sign). Trends between faces are barely tested. No measured case had a halogen, a precursor or a large ligand, or was on Mo or a compound.", "In all 26 whole reactions that were checked against tabulated enthalpies (of metal halides, carbonyls and RuO₄), all four methods put the way from the gaseous precursor to the film too far uphill, by a mean 1.6 to 1.9 eV a molecule (47% to 57% of the mean size). Their spread doesn't show this error, and how it's shared among the steps is unknown.", "A random 75 early fragments were searched again, about three times as hard and from another seed. In rev-vdW-DF2 that found a state over 0.1 eV lower (3% of a mean formation energy) in 6 of them, by at most 0.8 eV. The larger ones among them had had about 50 to 65 starts on PET-MAD, where later ones have 112."], "first_starts_that_became_something_else_on_PET-MAD": {"Ta(NH)I2* + 2 I*": 59, "Ta(NH)I3* + I*": 34, "Ta(NH)I* + 3 I*": 8}, "formation_energy_eV": {"reaction": "Ta(solid) + 4 HI(g) + NH3(g) → Ta(NH)I4* + 3 H2(g)", "rev-vdW-DF2": -8.98, "r²SCAN+rVV10": -9.67, "optB88-vdW": -9.42, "RPBE": -6.51, "range": "3.16 eV, 37% of their mean size (0.69 eV without RPBE)", "signs": "agree"}, "in_rev-vdW-DF2": {"bonded": "Ta to 1 N and 2 Ta; I to 1 Ta (×2); I to 2 Ta; N to 2 Ta", "bonds_to_the_slab_Å": {"Ta1–N(s)": [2.02], "Ta1–Ta(s)": [2.89, 3.01], "I2–Ta(s)": [2.86], "I3–Ta(s)": [2.84], "I5–Ta(s)": [2.82, 3.48], "N6–Ta(s)": [2.19, 2.23]}, "own_bonds_Å": {"Ta1–I2": 2.97, "Ta1–I3": 3.08, "Ta1–I4": 2.76, "Ta1–I5": 3.03, "Ta1–N6": 2.02, "N6–H7": 1.03}, "bader_charge_e": -1.08, "bader_charges_e": {"Ta1": 1.75, "I2": -0.42, "I3": -0.43, "I4": -0.49, "I5": -0.45, "N6": -1.41, "H7": 0.37}, "work_function_eV": {"clean": 4.28, "with_it": 4.92}, "d_band_centre_of_the_bonded_atoms_when_clean_eV": 0.88, "largest_move_of_a_slab_atom_Å": 0.19, "wavenumbers_cm-1": "29 31 39 45 60 69 72 76 92 111 116 124 127 134 200 349 425 597 643 774 3294", "poses_and_their_eV_above_it_on_the_structures_mesh": [["Ta to 1 N and 2 Ta; I to 1 Ta (×2); I to 2 Ta; N to 2 Ta", 0.0], ["Ta to 4 Ta; I to 1 Ta (×2); N to 2 Ta", 1.15]], "structure_Å": "Ta1 0.00 0.00 1.70; I2 -2.76 0.97 2.22; I3 2.15 -2.16 2.09; I4 0.20 0.04 4.45; I5 2.51 1.69 1.94; N6 -1.04 -1.40 0.68; H7 -1.62 -2.01 1.29; Ta(s) 1.23 0.15 -0.91; Ta(s) -2.09 0.21 -0.45; N(s) -0.29 1.20 0.10; Ta(s) 3.36 -2.41 -0.47; Ta(s) 3.41 2.77 -0.49; Ta(s) -0.68 -2.46 -1.20"}, "run_times": ["a search for a fragment's poses with the learned potential PET-MAD (103 atoms): 1,013 s on 16 vCPUs (Intel Xeon).", "relaxations with a learned potential, and not DFT (103 atoms): 32 s on one shared H100.", "rev-vdW-DF2 relaxation of a slab, 3 runs (96 to 103 atoms): 72 to 511 s each on 16 vCPUs (AMD EPYC, Intel Xeon).", "rev-vdW-DF2 single point on a slab, with a search for lower electronic states, 3 runs (96 to 103 atoms): 88 to 674 s each on 16 vCPUs (AMD EPYC, Intel Xeon).", "r²SCAN+rVV10 single point on a slab, with a search for lower electronic states, 2 runs (96 to 103 atoms): 280 to 379 s each on 16 vCPUs (AMD EPYC, Intel Xeon).", "optB88-vdW single point on a slab, with a search for lower electronic states, 2 runs (96 to 103 atoms): 122 to 127 s each on 16 vCPUs (AMD EPYC, Intel Xeon).", "RPBE single point on a slab, with a search for lower electronic states, 2 runs (96 to 103 atoms): 103 to 139 s each on 16 vCPUs (AMD EPYC, Intel Xeon).", "rev-vdW-DF2 force constants of an adsorbate by finite differences in the DFT code, 2 runs (103 atoms): 544 to 647 s each on 16 vCPUs (AMD EPYC)."]}